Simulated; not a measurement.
{"formula": "ZrPd2In2", "space_group": "Pmmn", "property": "Bader charges", "method": {"name": "r²SCAN, with Bader's analysis of the density", "program": "our DFT code", "known_error": "In our tests on over 100 crystals, our DFT code's and VASP's mean charges of an element differed by 0.01 e in the median, and by about 0.3 e at most, in perchlorates, where our DFT code's match a calculation with all the electrons."}, "notes": ["Sites are numbered by element in the order of the structure's list, and are given only where an element's atoms differ by 0.05 e or more.", "A Bader charge is not an oxidation state: in a salt it's usually smaller, and in an alloy it also counts how the atoms share the space.", "Our own script averages the atoms' charges, and gives any maximum of the density on a bond between two like atoms of a non-metal or metalloid to those atoms.", "Electrons between the atoms, as in an electride, count as an atom's unless the density has a maximum there."], "values": {"mean_charges_e": {"Zr": 1.67, "Pd": -1.11, "In": 0.27}, "charges_of_unlike_sites_e": {"Pd1": -1.15, "Pd2": -1.07, "In1": 0.33, "In2": 0.22}, "mean_basin_volumes_Å3": {"Zr": 15.1, "Pd": 21.7, "In": 21.3}}, "structure": {"origin_choice": 2, "cell": {"a": 4.586, "b": 4.597, "c": 9.601}, "sites": [["Zr", "2a", 0.25, 0.25, 0.1746], ["Pd", "2b", 0.25, 0.75, 0.3306], ["Pd", "2b", 0.25, 0.75, 0.9926], ["In", "2a", 0.25, 0.25, 0.5046], ["In", "2a", 0.25, 0.25, 0.8281]], "relaxed_in": "r²SCAN", "starting_structure": "a calculated one from the Alexandria database"}, "ground_state": {"method": "r²SCAN", "program": "our DFT code", "energy_above_hull_meV_per_atom": 43, "magnetic_order": "none"}, "run_times": {"this_property": ["Our DFT code, r²SCAN single point with Bader charges (10 atoms, 448 k-points): 43 s on 4 vCPUs (AMD EPYC)."]}}